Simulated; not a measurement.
{"formula": "CaMg3GeN4", "space_group": "Cm", "property": "refractive index and optical absorption", "method": {"name": "r²SCAN by independent particles, moved to HSE06's gap, without excitons, local fields, phonons or spin–orbit coupling", "program": "dft", "known_error": "In our tests on 54 crystals with direct gaps over 1.2 eV, it missed the refractive index measured below the gap by 3% on average, while Abbe numbers were about a quarter too high, and absorption near the edge was often only half the measured."}, "notes": ["The onsets share the error of HSE06's gap. In our tests on 150 semiconductors to which it gave 1 to 4 eV, HSE06 missed the measured gap by 0.3 eV on average, and was up to about 1 eV too narrow in ionic ones.", "The remaining notes are on the crystal's structure and ground state.", "The gap in r²SCAN is typically 20 to 30% too narrow, by our tests."], "structure": {"cell": {"a": 11.378, "b": 3.296, "c": 8.249, "beta": 131.99}, "sites": [["Ca", "2a", 0, 0, 0], ["Mg", "2a", 0.1413, 0, 0.7886], ["Mg", "2a", 0.3381, 0, 0.5367], ["Mg", "2a", 0.7895, 0, 0.152], ["Ge", "2a", 0.5856, 0, 0.3785], ["N", "2a", 0.1395, 0, 0.5378], ["N", "2a", 0.3815, 0, 0.1127], ["N", "2a", 0.5566, 0, 0.8377], ["N", "2a", 0.7257, 0, 0.333]], "relaxed_in": "r²SCAN", "starting_structure": "a calculated one, made by putting other elements into a structure from the Materials Project or the Crystallography Open Database and relaxing it with the learned potential PET-OMat"}, "values": {"refractive_index_at_long_wavelengths": 2.18, "electronic_permittivity": 4.74, "refractive_index_at_589_nm": 2.28, "refractive_index_at_589_nm_by_polarisation": {"at 13° from a": 2.25, "at 55° from c": 2.29, "along b": 2.3}, "birefringence_at_long_wavelengths": 0.034, "birefringence_at_589_nm": 0.042, "abbe_number": null, "onset_of_direct_absorption_at_1_per_μm_eV": 2.77, "onset_above_band_gap_eV": 0.45, "onset_of_direct_absorption_at_10_per_μm_eV": 3.69, "direct_absorption_at_589_nm_per_μm": 0, "efficiency_of_an_ideal_solar_cell_0.5_μm_thick_by_direct_absorption_percent": 8.8}, "ground_state": {"method": "r²SCAN", "program": "dft", "energy_above_hull_meV_per_atom": 47, "magnetic_order": "none"}, "notes_on_the_results": {"notes": ["Every transition is moved up by 0.71 eV, which makes the least direct gap 2.34 eV, as in HSE06. That is also its band gap, to within 0.02 eV.", "The transition across r²SCAN's least direct gap, at Γ, is weak: its Kane energy 2|p|²/m is 0.46 eV, as a mean over polarisations. The first transition at that point whose mean Kane energy is 1 eV or more lies 0.54 eV higher.", "Direct absorption that is under 1 per μm, but can still matter in a thick piece, begins at the least direct gap of 2.34 eV.", "Some polarisation reaches 1 per μm at 2.42 eV, and at 2.88 eV all of them do, a spread of 0.46 eV. The first polarisation lies along b and the last at 28° from a, 90° apart.", "Up to 9 eV, the mean ε₂, smoothed by 0.1 eV, has peaks of 2.0 at 4.1 eV and 6.0 at 6.9 eV.", "The mean index rises by 0.0963 from 656 to 486 nm, for an Abbe number of 13.3, which doesn't count, since the crystal absorbs at or near those wavelengths.", "Sunlight (AM1.5G) offers 8.6 mA/cm² above the band gap of 2.32 eV, of which a film 500 nm thick on a mirror, with no reflection at its front, absorbs 4.8. With only the radiative loss of a perfect absorber with that gap, a film's efficiency would be 8.8%.", "The remaining notes are on the crystal's structure and ground state.", "The crystal lies 47 meV per atom above another structure of this formula, one built by analogy with a form of CaMg₃SiN₄, in space group I4_1/a."]}, "run_times": {"this_property": ["HSE06 single point with band energies (9 atoms, 81 k-points, bands at 4 k-points): 12 s on 16 vCPUs (AMD EPYC).", "r²SCAN single point with independent-particle optics (9 atoms, 160 k-points, 80-point k-mesh for the optics, 69 bands, k·p interpolation between the k-points): 42 s on 4 vCPUs (AMD EPYC).", "r²SCAN single point with independent-particle optics (9 atoms, 160 k-points, 1 k-point for the optics, 19 empty bands): 17 s on 4 vCPUs (AMD EPYC).", "Together these used 7.1 vCPU-minutes."]}}